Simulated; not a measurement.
{"formula": "CsSrVF6", "space_group": "Imma", "property": "orbital make-up of the electronic states", "method": {"name": "r²SCAN+U (U = 1 eV on V), with Löwdin's projections of the states", "program": "our DFT code", "known_error": "In our tests on eleven compounds of Cr to Ni, VASP's U, which acts on other orbitals than our DFT code's, gave the d states 1 to 9 points more of the valence edge, in one made the lowest empty state another band's, and moved the d states' centre up by up to 0.4 eV and the anion's p down by up to 0.6 in the five where those were compared, while another choice of orbitals often changes a share by 10 to 60% of itself."}, "notes": ["Our DFT code projects the states on free atoms' orbitals, made orthogonal by Löwdin's method, and our own script averages over energy, so counts and shares are approximate.", "A shell's centre is the mean energy of the middle 80% of its filled states, over all its element's atoms, and its marks are the means around their 10% and 90% points. Its count includes its share of the bonds, so a formally empty shell has one too.", "What a shell has below the lowest energy that is counted, as in the 2s bands of N, O and F, is left out, so its count can be short.", "Energies are from the valence-band top, and states are counted down to −12 eV, or −17 for Cs 5p. A shell may have gaps between its marks, so its centre is a mean and needn't be a level. Weight in a distant band can pull a mark far out, and the centre too.", "The U lowers the filled states of the shell that it acts on and raises the empty ones, so these figures depend on its size.", "The shares of the highest filled and the lowest empty state are means over any states that are degenerate with them. Those within 0.3 eV can differ, since a flatter band nearby can outweigh that state.", "The rest of the states lies in shells that aren't named, such as most elements' outer s, or in no orbital, as between the atoms. Most metals' empty p shells aren't projected on, so their neighbours' counts and shares take in part of that weight.", "The empty d shell of Sr is projected on for the shares, and not for the counts.", "The empty d shell of Cs isn't projected on, so the other atoms' shares take in part of that weight.", "The d shell of Sr is wide enough to take in part of the neighbours' states, so its weight in the filled states can be too high.", "These states are calculated without spin–orbit coupling, which would split Cs 5p.", "The remaining notes are on the crystal's structure and ground state.", "In our tests on five chlorides and bromides, the gap in r²SCAN with a U was up to 1.5 eV too narrow. We have tested no fluoride, whose gap may be several eV too narrow.", "r²SCAN+U can choose the wrong magnetic order, or give one to a crystal that really has none."], "caution": "The crystal's structure or ground state is in some doubt; see the notes after the results.", "values": {"filled_shells": {"Cs 5p": {"electrons_per_atom": 6.0, "centre_eV": -7.07, "lower_mark_eV": -7.2, "upper_mark_eV": -5.8}, "V 3d": {"electrons_per_atom": 2.9, "centre_eV": -2.22, "lower_mark_eV": -5.9, "upper_mark_eV": 0.0}, "F 2p": {"electrons_per_atom": 5.7, "centre_eV": -4.31, "lower_mark_eV": -5.9, "upper_mark_eV": -3.2}}, "shares_within_0.3_eV_of_the_valence_band_top_percent": {"V 3d": 82, "F 2p": 16, "the rest": 1}, "shares_within_0.3_eV_of_the_conduction_band_bottom_percent": {"V 3d": 86, "F 2p": 12, "the rest": 1}, "shares_of_the_highest_filled_state_percent": {"V 3d": 81, "F 2p": 18, "the rest": 1}, "shares_of_the_lowest_empty_state_percent": {"V 3d": 87, "F 2p": 11, "Sr 4d": 1, "the rest": 1}}, "structure": {"cell": {"a": 7.609, "b": 8.053, "c": 10.357}, "sites": [["Cs", "4e", 0, 0.25, 0.5994], ["Sr", "4a", 0, 0, 0], ["V", "4c", 0.25, 0.25, 0.25], ["F", "4e", 0, 0.25, 0.1874], ["F", "4e", 0, 0.25, 0.8833], ["F", "16j", 0.2216, 0.0819, 0.3787]], "relaxed_in": "r²SCAN+U (U = 1 eV on V)", "starting_structure": "a calculated one from the Alexandria database"}, "ground_state": {"method": "r²SCAN+U", "program": "our DFT code", "energy_above_hull_meV_per_atom": 18, "magnetic_order": "antiferromagnetic"}, "notes_on_the_results": {"notes": ["The highest energy at which Cs 5p holds most of the states is −6.89 eV, with no empty range between that and the next filled states.", "The remaining notes are on the crystal's structure and ground state.", "The electrons with a U may settle in several states, and this is the lowest that a search found in this cell."]}, "run_times": {"this_property": ["Our DFT code, r²SCAN+U single point with density of states, 2 runs (18 atoms, 5×5×5 k-mesh, 10×10×10 k-mesh for the density of states, spin-polarised): 2.7 to 3.7 min each on 16 vCPUs (Intel Xeon).", "Of these, the runs added for the analysis of the shells (methods run: r²SCAN+U) used 59 vCPU-minutes.", "Of these, the runs added for the analysis of the band edges (methods run: r²SCAN+U) used 44 vCPU-minutes.", "A calculation may also rest on runs that weren't added for it."]}}